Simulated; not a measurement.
{"formula": "LaMo2SbO9", "space_group": "C2/c", "property": "orbital make-up of the electronic states", "method": {"name": "r²SCAN, with Löwdin's projections of the states", "program": "our DFT code", "known_error": "In our tests on 61 crystals, our DFT code and VASP agreed within 0.05 eV on a centre and 1 point on a share nine times in ten, but another choice of orbitals often changes a share by 10 to 60% of itself, and typically moves a centre by 0.1 eV, or by 0.3 for an early metal's d and 0.7 for a metal's p."}, "notes": ["Our DFT code projects the states on free atoms' orbitals, made orthogonal by Löwdin's method, and our own script averages over energy, so counts and shares are approximate.", "A shell's centre is the mean energy of the middle 80% of its filled states, over all its element's atoms, and its marks are the means around their 10% and 90% points. Its count includes its share of the bonds, so a formally empty shell has one too.", "What a shell has below the lowest energy that is counted, as in the 2s bands of N, O and F, is left out, so its count can be short.", "Energies are from the valence-band top, and states are counted down to −12 eV, or −17 for Sb 5s. A shell may have gaps between its marks, so its centre is a mean and needn't be a level. Weight in a distant band can pull a mark far out, and the centre too.", "The shares of the highest filled and the lowest empty state are means over any states that are degenerate with them. Those within 0.3 eV can differ, since a flatter band nearby can outweigh that state.", "The rest of the states lies in shells that aren't named, such as most elements' outer s, or in no orbital, as between the atoms. Most metals' empty p shells aren't projected on, so their neighbours' counts and shares take in part of that weight.", "The d shell of La is wide enough to take in part of the neighbours' states, so its weight in the filled states can be too high.", "The f shell of La is empty in the free atom, so its count is mixed in from other states, and its weight in the filled states depends much on the projection.", "r²SCAN puts the empty f levels of La too low, so their share of the lowest empty states can be too high.", "These states are calculated without spin–orbit coupling, which would split Sb 5p.", "The remaining notes are on the crystal's structure and ground state.", "In a wide-gap oxide of Ti, V, Nb, Ta, Mo or W, the gap in r²SCAN is typically 0 to 15% below the measured edge of absorption, by our tests."], "values": {"filled_shells": {"La 5d": {"electrons_per_atom": 1.0, "centre_eV": -3.29, "lower_mark_eV": -4.9, "upper_mark_eV": -1.5}, "La 4f": {"electrons_per_atom": 0.2, "centre_eV": -2.31, "lower_mark_eV": -4.3, "upper_mark_eV": -1.0}, "Mo 4d": {"electrons_per_atom": 3.4, "centre_eV": -4.17, "lower_mark_eV": -4.9, "upper_mark_eV": -3.1}, "Sb 5s": {"electrons_per_atom": 1.5, "centre_eV": -5.65, "lower_mark_eV": -8.6, "upper_mark_eV": -0.3}, "Sb 5p": {"electrons_per_atom": 1.5, "centre_eV": -3.11, "lower_mark_eV": -5.3, "upper_mark_eV": -0.2}, "O 2p": {"electrons_per_atom": 4.8, "centre_eV": -2.51, "lower_mark_eV": -4.7, "upper_mark_eV": -1.0}}, "shares_within_0.3_eV_of_the_valence_band_top_percent": {"O 2p": 53, "Sb 5p": 22, "Sb 5s": 19, "Mo 4d": 2, "La 5d": 1, "the rest": 3}, "shares_within_0.3_eV_of_the_conduction_band_bottom_percent": {"Mo 4d": 50, "O 2p": 28, "La 5d": 6, "Sb 5p": 6, "La 4f": 4, "the rest": 6}, "shares_of_the_highest_filled_state_percent": {"O 2p": 56, "Sb 5p": 21, "Sb 5s": 18, "Mo 4d": 1, "the rest": 3}, "shares_of_the_lowest_empty_state_percent": {"Mo 4d": 49, "O 2p": 23, "Sb 5p": 10, "La 5d": 8, "La 4f": 2, "the rest": 7}}, "structure": {"cell": {"a": 13.22, "b": 14.628, "c": 11.025, "beta": 123.44}, "sites": [["La", "4e", 0, 0.1233, 0.25], ["La", "4e", 0, 0.676, 0.25], ["Mo", "8f", 0.1553, 0.1054, 0.0285], ["Mo", "8f", 0.2487, 0.1861, 0.6981], ["Sb", "8f", 0.1337, 0.4872, 0.5378], ["O", "8f", 0.0179, 0.4439, 0.5985], ["O", "8f", 0.0776, 0.0192, 0.9018], ["O", "8f", 0.0879, 0.2105, 0.9456], ["O", "8f", 0.1256, 0.2623, 0.2847], ["O", "8f", 0.1444, 0.0862, 0.1792], ["O", "8f", 0.1431, 0.1588, 0.5165], ["O", "8f", 0.1824, 0.2634, 0.7563], ["O", "8f", 0.1915, 0.4083, 0.9286], ["O", "8f", 0.202, 0.4189, 0.1944]], "relaxed_in": "r²SCAN", "starting_structure": "a calculated one from the Materials Project"}, "ground_state": {"method": "r²SCAN", "program": "our DFT code", "energy_above_hull_meV_per_atom": 0, "magnetic_order": "none"}, "run_times": {"this_property": ["Our DFT code, r²SCAN single point with density of states (52 atoms, 3×3×3 k-mesh, 294-point k-mesh for the density of states): 3.7 min on 16 vCPUs (AMD EPYC)."]}}